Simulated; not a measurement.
{"formula": "Na3Pt9B5", "space_group": "Cmcm", "property": "orbital make-up of the electronic states", "method": {"name": "r²SCAN, with Löwdin's projections of the states", "program": "our DFT code", "known_error": "In our tests on 61 crystals, our DFT code and VASP agreed within 0.05 eV on a centre and 1 point on a share nine times in ten, but another choice of orbitals often changes a share by 10 to 60% of itself, and typically moves a centre by 0.1 eV, or by 0.3 for an early metal's d and 0.7 for a metal's p."}, "notes": ["Our DFT code projects the states on free atoms' orbitals, made orthogonal by Löwdin's method, and our own script averages over energy, so counts and shares are approximate.", "A shell's centre is the mean energy of the middle 80% of its filled states, over all its element's atoms, and its marks are the means around their 10% and 90% points. Its count includes its share of the bonds, so a formally empty shell has one too.", "Energies are from the Fermi level, and states are counted down to −12 eV, or −17 for B 2p. A shell may have gaps between its marks, so its centre is a mean and needn't be a level. Weight in a distant band can pull a mark far out, and the centre too.", "Densities of states are of both spins, and are converged to about 5%, except beside narrow peaks and in dips. Those at the Fermi level are averaged over about 0.1 eV, so beside a steep edge they take in its tail.", "The rest of the states lies in shells that aren't named, such as most elements' outer s, or in no orbital, as between the atoms. Most metals' empty p shells aren't projected on, so their neighbours' counts and shares take in part of that weight.", "These states are calculated without spin–orbit coupling, which would split Pt 5d."], "structure": {"cell": {"a": 5.556, "b": 11.45, "c": 15.182}, "sites": [["Na", "4c", 0, 0.3158, 0.25], ["Na", "8f", 0, 0.4414, 0.0855], ["Pt", "4a", 0, 0, 0], ["Pt", "8f", 0, 0.1268, 0.6567], ["Pt", "8g", 0.2461, 0.5896, 0.25], ["Pt", "16h", 0.2479, 0.184, 0.0787], ["B", "4c", 0, 0.73, 0.25], ["B", "8f", 0, 0.0562, 0.1469], ["B", "8f", 0, 0.189, 0.528]], "relaxed_in": "r²SCAN", "starting_structure": "a measured one from the Crystallography Open Database"}, "values": {"filled_shells": {"Pt 5d": {"electrons_per_atom": 8.9, "centre_eV": -4.1, "lower_mark_eV": -7.0, "upper_mark_eV": -2.0}, "B 2p": {"electrons_per_atom": 2.6, "centre_eV": -5.23, "lower_mark_eV": -8.0, "upper_mark_eV": -1.3}}, "states_at_the_fermi_level_per_eV_per_atom": 0.12, "mean_states_per_eV_per_atom_in_ranges_from_the_fermi_level": {"−1.5 to 0 eV": 0.25, "−0.3 to 0 eV": 0.093, "0 to 0.3 eV": 0.19, "0 to 1.5 eV": 0.27}, "shares_at_the_fermi_level_percent": {"Pt 5d": 50, "B 2p": 27, "the rest": 23}, "states_at_the_fermi_level_per_eV_per_atom_of_its_element": {"Pt 5d": 0.11, "B 2p": 0.11}}, "ground_state": {"method": "r²SCAN", "program": "our DFT code", "energy_above_hull_meV_per_atom": 0, "magnetic_order": "none"}, "notes_on_the_results": {"notes": ["Within 1.5 eV of the Fermi level the density of states, per eV and atom and averaged over about 0.1 eV, is highest (0.37) at +1.10 eV. Within 1.5 eV of the Fermi level it is lowest (0.089) at −0.15 eV."]}, "run_times": {"this_property": ["Our DFT code, r²SCAN single point with density of states (34 atoms, 147 k-points, 845-point k-mesh for the density of states): 1.9 min on 16 vCPUs (AMD EPYC)."]}}